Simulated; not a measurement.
{"material": "amorphous Ge₂₂S₇₈", "nominal_atomic_percent": {"Ge": 22.0, "S": 78.0}, "how_its_cells_were_made": "A learned potential (a NEP) cooled 6 melts of about 100 atoms (starting temperature 1200 K) at 0.7 K/ps, under 0.3 GPa, and another, PET-MAD, annealed them. VASP, in r²SCAN+rVV10 without spin, then relaxed each glass's atoms and volume at 0 K. The melts were cooled under a load, which was chosen to bring six trial glasses near their measured densities. So fast a quench leaves more disorder than a real glass has, and the composition may really crystallise or unmix.", "cell": "Number 3 of 6. One cell's values scatter about the glass's.", "atoms_in_the_cell": {"Ge": 22, "S": 78}, "structure": {"method": "A learned potential's quench, last relaxed in r²SCAN+rVV10 by our DFT code.", "cubic_cell_side_angstrom": 14.43, "positions_angstrom": {"Ge": [[10.8, 10.24, 12.1], [3.11, 4.11, 8.07], [1.93, 10.91, 5.66], [1.78, 1.45, 11.61], [6.05, 13.65, 6.55], [10.36, 5.42, 0.85], [10.78, 3.47, 9.45], [8.79, 0.62, 1.19], [9.2, 11.76, 0.5], [12.55, 4.96, 3.31], [2.54, 5.66, 11.27], [11.18, 11.42, 3.29], [7.35, 0.51, 4.28], [9.38, 2.61, 13.46], [13.27, 11.6, 11.29], [8.44, 9.54, 3.18], [2.34, 0.29, 1.32], [0.76, 10.14, 8.66], [2.32, 12.84, 3.51], [11.31, 8.22, 4.45], [13.19, 0.66, 10.15], [13.07, 10.7, 5.91]], "S": [[10.16, 8.09, 11.85], [9.23, 11.7, 12.7], [13.05, 13.74, 11.95], [4.01, 0.04, 7.06], [13.24, 7.96, 10.26], [9.11, 4.42, 10.6], [5.07, 3.01, 8.22], [1.55, 4.48, 9.66], [13.63, 3.23, 4.21], [7.35, 3.67, 3.76], [2.76, 10.27, 7.63], [8.31, 8.48, 7.34], [0.39, 2.82, 12.76], [3.72, 0.06, 3.04], [11.51, 10.94, 10.07], [8.13, 8.06, 12.34], [2.22, 4.85, 4.03], [6.26, 12.98, 4.43], [1.27, 2.25, 1.45], [3.69, 4.19, 12.57], [8.3, 6.33, 0.83], [0.98, 13.0, 1.72], [6.24, 9.4, 3.46], [3.29, 10.87, 3.9], [10.26, 0.25, 8.87], [13.18, 3.76, 7.47], [11.74, 5.05, 8.18], [6.29, 4.77, 5.11], [1.34, 13.06, 5.5], [6.03, 9.88, 5.47], [12.76, 10.44, 13.15], [4.95, 6.37, 9.16], [11.16, 12.48, 1.33], [6.39, 8.24, 6.65], [3.8, 2.5, 11.45], [12.15, 2.52, 10.93], [12.19, 14.28, 8.32], [9.87, 2.06, 7.99], [13.57, 5.56, 1.41], [0.94, 11.04, 10.69], [4.55, 1.1, 8.75], [10.46, 0.75, 14.15], [8.71, 9.65, 0.97], [10.85, 4.27, 13.47], [0.9, 0.94, 9.59], [8.29, 11.69, 8.38], [3.62, 14.4, 13.95], [2.77, 2.98, 4.91], [8.18, 9.74, 8.97], [12.62, 6.5, 4.93], [12.08, 6.88, 0.83], [3.86, 5.18, 2.87], [12.48, 12.51, 4.71], [7.74, 2.48, 0.55], [0.93, 6.63, 12.52], [7.81, 6.28, 13.25], [6.08, 2.08, 3.3], [7.52, 0.88, 6.46], [8.34, 2.71, 11.45], [10.48, 4.32, 2.78], [2.21, 13.89, 12.55], [13.71, 6.29, 11.32], [12.07, 9.46, 2.77], [5.3, 6.18, 3.95], [12.43, 2.73, 5.82], [14.27, 1.84, 0.02], [7.53, 13.2, 0.89], [9.17, 11.33, 4.23], [9.39, 0.62, 3.36], [3.74, 7.39, 10.48], [11.38, 9.36, 6.38], [3.87, 6.12, 7.4], [13.79, 11.64, 7.79], [6.28, 12.27, 8.29], [0.02, 8.02, 8.56], [1.77, 2.97, 6.66], [9.22, 7.6, 4.0], [0.3, 9.5, 5.07]]}}, "density": {"method": "The volume that VASP's r²SCAN+rVV10 gave after the learned potential's quench.", "known_error": "It was about 4% under the measured density in 32 chalcogenide glasses and films.", "g_per_cm3": 2.26}, "thermal_conductivity": {"method": "Calculated by the harmonic theory of Allen and Feldman, in r²SCAN+rVV10 without spin, by our plane-wave PAW DFT code. That relaxed the cell's atoms again at its volume, to 0.003 eV/Å, and found its force constants by perturbation theory, at 300 eV and Γ. They were interpolated to 4×4×4 wavevectors, with the long-ranged forces of the Born charges. A mode's diffusivity sums its couplings to the others by the heat flux, and we gave that sum's delta function a Gaussian's standard deviation of 0.63 meV, which is four spacings of the lower half of the modes. The modes have Bose–Einstein statistics, and the structure is frozen at every temperature. Anharmonicity, the long free paths of sound waves, any electrons' heat and a film's interfaces are left out.", "known_error": "It usually reads low, and it failed its check on changes. For about 35 chalcogenide glasses and films at room temperature, it gave a median of about 0.75 of the measured value, and 0.6 to 1.15 for eight in ten. Most bulk selenides read about 0.7, as did Ge₂Sb₂Te₅, the best-measured film, while one laboratory's films and two Te-rich glasses mostly read high. It followed the changes among bulk Ge–Ga–Se glasses, but among like tellurides it did worse than assuming none. Other temperatures are unchecked, and many such glasses soften or crystallise below 600 K.", "cautions": ["Some of these results are doubtful; see the notes after them."], "at_300_k_w_per_m_k": 0.15, "along_x_y_and_z_at_300_k_w_per_m_k": [0.104, 0.169, 0.177], "by_temperature_w_per_m_k": {"100 K": 0.122, "150 K": 0.136, "200 K": 0.143, "250 K": 0.148, "300 K": 0.15, "400 K": 0.153, "500 K": 0.155, "600 K": 0.155}, "notes_on_the_results": {"cautions": ["In this cell, some interpolated modes away from Γ are imaginary, and are left out."]}}, "dielectric_response": {"method": "Perturbation theory in r²SCAN+rVV10 by our DFT code, on one shifted k-point, with the ions' part from the harmonic modes at Γ. One soft mode can dominate that part in a cell.", "known_error": "These weren't checked against measurements, and defect levels in a quenched cell's gap can inflate them. In 99 chalcogenide cells the electronic constant was a median 6% above that of a method in VASP, and the static one 9%.", "electronic_dielectric_constant": 3.95, "static_dielectric_constant": 4.88, "mean_born_charges_e": {"Ge": 2.34, "S": -0.66}}, "run_times": ["r²SCAN+rVV10 relaxation, perturbation theory with a field and Allen–Feldman sums in our DFT code (100 atoms): 495 s on 16 vCPUs (AMD EPYC)."]}